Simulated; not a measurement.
{"material": "amorphous Ti₈₆Ta₁₄ oxide", "nominal_atomic_percent": {"O": 67.43, "Ta": 4.56, "Ti": 28.01}, "how_its_cells_were_made": "The learned potential PET-MAD-S 1.6 cooled 6 melts of about 99 atoms (starting temperature 2800 to 3400 K) at 61 to 75 K/ps, with its pressure corrected to DFT's, to 45% of their starting temperature, and then to 300 K in a few ps. VASP, in r²SCAN+rVV10 without spin, then relaxed each glass's atoms and volume at 0 K. Springs kept the hot anions from pairing. So fast a quench leaves more disorder than a real glass has, and the composition may really crystallise or unmix.", "cells": 6, "density": {"method": "The volume that VASP's r²SCAN+rVV10 gave after the learned potential's quench.", "known_error": "It was 4% from the measured density (root mean square) in 45 oxide glasses and dense films.", "g_per_cm3": 4.62}, "thermal_conductivity": {"method": "Calculated by the harmonic theory of Allen and Feldman, in r²SCAN+rVV10 without spin, by our plane-wave PAW DFT code. That relaxed each cell's atoms again at its volume, to 0.003 eV/Å, and found its force constants by perturbation theory, at 500 eV and Γ. They were interpolated to 4×4×4 wavevectors, with the long-ranged forces of the Born charges. A mode's diffusivity sums its couplings to the others by the heat flux, and we gave that sum's delta function a Gaussian's standard deviation of 1.2 to 1.3 meV, which is four spacings of the lower half of the modes. The modes have Bose–Einstein statistics, and the structure is frozen at every temperature. Anharmonicity, the long free paths of sound waves, any electrons' heat and a film's interfaces are left out.", "known_error": "It usually reads low, and it failed its check on films. For about 55 bulk oxide glasses at room temperature, it gave a median 0.8 of the measured value, and 0.65 to 1.1 for eight in ten. About a quarter of those were measured as diffusivities, which we multiplied by our own heat capacities. For 19 oxide and nitride films the median was 0.8 too, but that range was 0.5 to 1.6, and it predicted the changes between one laboratory's films no better than assuming none. In–Zn and In–Ga–Zn oxides read 0.45 to 0.75, and no oxide of Hf or Zr could be checked. Other temperatures are nearly unchecked, and the cold values can be much lower still, as Si₃N₄'s was at 100 K.", "numerical_tests": "In tests on three to fourteen oxide cells each, other k-points, a higher cutoff or HSE06 moved the value at 300 K by under 2%. Twice the atoms moved Al₂O₃'s by 2%, and SiO₂'s by −1 ± 8%. VASP's force constants, with our own sum, agreed within 3% in two cells.", "at_300_k_w_per_m_k": 1.09, "its_standard_error_over_the_cells": 0.02, "by_cell_at_300_k_w_per_m_k": {"1": 1.13, "2": 1.06, "3": 1.03, "4": 1.13, "5": 1.08, "6": 1.11}, "thermal_diffusivity_at_300_k_mm2_per_s": 0.419, "by_temperature_w_per_m_k": {"100 K": 0.476, "150 K": 0.708, "200 K": 0.878, "250 K": 1.0, "300 K": 1.09, "400 K": 1.2, "500 K": 1.27, "600 K": 1.31}}, "minimum_thermal_conductivity": {"method": "Cahill and Pohl's formula, for comparison, with the speeds of sound from Voigt's averages of VASP's r²SCAN+rVV10 elastic constants. For those a learned potential proposed how the ions follow a strain.", "known_error": "For about 75 oxides and nitrides, the value at 300 K was a median 1.0 times the measured one, and 0.7 to 1.6 for eight in ten. Such cells' Young's moduli average about a fifth under the measured ones, so the speeds are probably a tenth low.", "longitudinal_and_transverse_speeds_km_per_s": [6.07, 3.22], "at_300_k_w_per_m_k": 1.1, "at_high_temperature_w_per_m_k": 1.4}, "thermodynamics": {"method": "Our harmonic sums over the same r²SCAN+rVV10 modes of our DFT code, at constant volume.", "known_error": "They weren't checked against measurements. They leave out anharmonicity, expansion, the glass transition and the configurational entropy.", "heat_capacity_j_per_g_k": {"100 K": 0.205, "150 K": 0.33, "200 K": 0.431, "250 K": 0.507, "300 K": 0.564, "400 K": 0.637, "500 K": 0.679, "600 K": 0.705}, "vibrational_entropy_at_300_k_j_per_k_and_mole_of_atoms": 17.4, "zero_point_energy_mev_per_atom": 74.4}, "vibrations": {"method": "Our sums over the same harmonic r²SCAN+rVV10 modes and Allen–Feldman diffusivities of our DFT code, with the cells pooled. A participation ratio is 1 where all atoms share a mode's energy equally.", "known_error": "They weren't checked against measurements. In four cells of various glasses, VASP's wavenumbers agreed within about 5 cm⁻¹ (root mean square). So small a cell describes the lowest band poorly, and overstates a localised mode's participation ratio.", "columns": ["per cent of the modes", "their mean diffusivity in mm²/s", "per cent of the conductivity at 300 K", "their mean participation ratio at Γ", "per cent of the infrared intensity at Γ, by the Born charges of every cell"], "by_wavenumber_per_cm": {"0 to 50": [0.9, 1.233, 3.6, 0.11, 0.1], "50 to 100": [4.7, 0.6, 9.2, 0.24, 0.6], "100 to 150": [7.2, 0.508, 11.6, 0.37, 1.5], "150 to 200": [8.4, 0.474, 12.3, 0.45, 2.8], "200 to 250": [8.9, 0.454, 12.0, 0.45, 6.2], "250 to 300": [8.7, 0.433, 10.7, 0.47, 9.0], "300 to 350": [8.0, 0.411, 8.9, 0.47, 9.7], "350 to 400": [7.6, 0.361, 6.9, 0.44, 9.9], "400 to 450": [7.5, 0.349, 6.1, 0.44, 10.3], "450 to 500": [7.1, 0.321, 4.9, 0.41, 10.6], "500 to 550": [6.6, 0.296, 3.9, 0.38, 10.7], "550 to 600": [5.3, 0.285, 2.8, 0.34, 7.9], "600 to 650": [4.6, 0.28, 2.1, 0.34, 8.0], "650 to 700": [3.5, 0.236, 1.2, 0.27, 4.0], "700 to 750": [2.1, 0.295, 0.8, 0.29, 1.9], "750 to 800": [2.7, 0.361, 1.1, 0.29, 2.5], "800 to 850": [2.4, 0.361, 0.9, 0.25, 1.4], "850 to 900": [1.9, 0.313, 0.5, 0.19, 1.2], "900 to 950": [1.5, 0.287, 0.3, 0.13, 1.4], "950 to 1000": [0.6, 0.135, 0.1, 0.08, 0.4]}}, "dielectric_response": {"method": "Perturbation theory in r²SCAN+rVV10 by our DFT code, on a shifted 2×2×2 mesh, with the ions' part from the harmonic modes at Γ. One soft mode can dominate that part in a cell, so these are medians over every cell.", "known_error": "These weren't themselves checked against measurements. In 356 oxide cells both constants were a median 2% above those of a method in VASP, whose static constant erred by about 25% against measured oxides. That one was 1.6 to 1.8 times too high for five of nine films with much La or Zr, and only 0.4 to 0.6 of the four highest measured constants, those of Nb₂O₅, SrTa₂O₆, LaLuO₃ and a bismuth borate.", "electronic_dielectric_constant": 5.45, "static_dielectric_constant": 29.3, "mean_born_charges_e": {"O": -2.66, "Ta": 6.81, "Ti": 5.31}}, "run_times": ["r²SCAN+rVV10 relaxation, perturbation theory with a field and Allen–Feldman sums in our DFT code, 6 runs (98 to 102 atoms): 413 to 625 s each on 16 vCPUs (AMD EPYC)."]}